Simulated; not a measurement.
{"formula": "HfPd8", "space_group": "I4/mmm", "property": "plasma frequency and Fermi velocity", "method": {"name": "r²SCAN", "program": "The DFT code and BoltzTraP2 26.3.1", "known_error": "In our tests on 28 metals, its plasma frequencies missed the measured ones by 13% in the median and were mostly too high, most of all in the magnets Fe and FeSn, at 1.7 and 2.6 times the measured."}, "notes": ["BoltzTraP2 interpolated the bands from 997 irreducible k-points. The sums over the Fermi surface are at 300 K, without spin–orbit coupling. The plasma frequency is Drude's, unscreened. All electrons are taken to have one mean free path λ, which isn't calculated. Correlations that make electrons heavier are left out."], "values": {"plasma_frequency_eV": 5.06, "rms_fermi_velocity_1e5_m_per_s": 4.31, "resistivity_times_mean_free_path_1e-16_ohm_m2": 10.3, "lowest_plasma_frequency_eV": 4.91, "highest_plasma_frequency_eV": 5.13, "resistivity_times_mean_free_path_along_best_axis_1e-16_ohm_m2": 9.8, "resistivity_times_mean_free_path_along_worst_axis_1e-16_ohm_m2": 10.5}, "structure": {"cell": {"a": 8.366, "c": 3.943}, "sites": [["Hf", "2a", 0, 0, 0], ["Pd", "8h", 0.3339, 0.3339, 0], ["Pd", "8i", 0.3319, 0, 0]], "relaxed_in": "r²SCAN", "starting_structure": "a calculated one from the Alexandria database"}, "ground_state": {"method": "r²SCAN", "program": "dft", "energy_above_hull_meV_per_atom": 0, "magnetic_order": "none"}, "notes_on_the_results": {"notes": ["The plasma frequency is 5.13 eV in the ab plane and 4.91 along c, with a root mean square of 5.06. On their own k-mesh, these sums have 0.81 states per eV and atom at the Fermi level.", "The resistivity times λ is 10.5 × 10⁻¹⁶ Ω m² in the ab plane and 9.80 along c, with a harmonic mean of 10.3."]}, "run_times": {"this_property": ["r²SCAN single point with band energies (9 atoms, 320 k-points, bands at 78 k-points): 16 s on 4 vCPUs (AMD EPYC).", "r²SCAN single point with band energies, 7 runs (9 atoms, 320 k-points): from 10 s (bands at 159 k-points) to 27 s (bands at 498 k-points) on 16 vCPUs (AMD EPYC), summing to 1.9 min.", "BoltzTraP2, band interpolation and Boltzmann transport, 4 runs (9 atoms, 7 bands): from 11 s (159 irreducible k-points) to 16 s (997 irreducible k-points) on 4 vCPUs (Intel Xeon), summing to 52 s.", "Together these used 35 vCPU-minutes."]}}